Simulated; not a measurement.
{"formula": "CrCo", "space_group": "Cm", "property": "electric field gradients and quadrupole couplings", "method": {"name": "r²SCAN", "program": "dft", "known_error": "In our tests on 74 crystals, none a known magnet or with a U, 83 quadrupole couplings lay typically 10% from the measured ones, but small ones can be far off, and in four salts with nearly degenerate d orbitals Fe's Mössbauer splittings were mostly 1.6 to 3 times too large."}, "notes": ["The gradients are for atoms at rest. Vzz is the tensor's principal value of largest size. A coupling is the size of eQVzz/h, for the isotope's tabulated quadrupole moment Q (Stone, IAEA, INDC(NDS)-0833, 2021). A site's number counts its element's sites in the structure's order.", "The gradients are those of the magnetic state, whose order, uneven filling of the orbitals or slight distortion can give a site a gradient or an asymmetry that the structure's symmetry forbids. Where it makes a site's atoms differ, the largest is given. An NQR line leaves out the hyperfine field of that order, which would split it.", "The remaining notes are on the crystal's structure and ground state.", "r²SCAN puts the magnetic metals Cr, Fe and Co too low in energy beside many of their compounds, so one that has been made can seem unstable, most of all where that element is among its competing phases.", "r²SCAN can give a metal moments that are too large, or that the real one lacks, and can choose the wrong order."], "caution": "Some of these results are doubtful; see the notes after them.", "structure": {"cell": {"a": 9.063, "b": 2.873, "c": 5.687, "beta": 108.55}, "sites": [["Cr", "2a", 0, 0, 0], ["Cr", "2a", -0.0061, 0, 0.4965], ["Cr", "2a", 0.3357, 0, 0.17], ["Co", "2a", 0.3262, 0, 0.6651], ["Co", "2a", 0.6671, 0, 0.3391], ["Co", "2a", 0.6692, 0, 0.8303]], "relaxed_in": "r²SCAN", "starting_structure": "a calculated one from the Alexandria database"}, "values": {"sites": {"Cr1": {"Vzz_1e21_V_per_m2": -1.74, "asymmetry": 0.13, "isotope": "53Cr", "quadrupole_coupling_size_MHz": 6.31, "highest_NQR_line_MHz": 3.16}, "Cr2": {"Vzz_1e21_V_per_m2": -1.15, "asymmetry": 0.95, "isotope": "53Cr", "quadrupole_coupling_size_MHz": 4.18, "highest_NQR_line_MHz": 2.38}, "Cr3": {"Vzz_1e21_V_per_m2": 0.75, "asymmetry": 0.64, "isotope": "53Cr", "quadrupole_coupling_size_MHz": 2.71, "highest_NQR_line_MHz": 1.44}, "Co1": {"Vzz_1e21_V_per_m2": 0.56, "asymmetry": 0.46, "Vzz_axis": "at 52° to its shortest bond (to Co)", "isotope": "59Co", "quadrupole_coupling_size_MHz": 5.67, "highest_NQR_line_MHz": 1.19}, "Co2": {"Vzz_1e21_V_per_m2": 0.73, "asymmetry": 0.77, "Vzz_axis": "along b", "isotope": "59Co", "quadrupole_coupling_size_MHz": 7.45, "highest_NQR_line_MHz": 1.5}, "Co3": {"Vzz_1e21_V_per_m2": 0.79, "asymmetry": 0.57, "Vzz_axis": "at 69° to its shortest bond (to Co)", "isotope": "59Co", "quadrupole_coupling_size_MHz": 7.98, "highest_NQR_line_MHz": 1.65}}}, "ground_state": {"method": "r²SCAN", "program": "dft", "energy_above_hull_meV_per_atom": 240, "magnetic_order": "ferrimagnetic"}, "notes_on_the_results": {"notes": ["By Löwdin's projections, Co1's d orbitals hold 7.72 electrons, and dxy + dx²−y² − (dxz + dyz)/2 − dz² is +0.01, with z along the axis of Vzz; Co2's d orbitals hold 7.72 electrons, and dxy + dx²−y² − (dxz + dyz)/2 − dz² is 0.00, with z along the axis of Vzz; Co3's d orbitals hold 7.70 electrons, and dxy + dx²−y² − (dxz + dyz)/2 − dz² is +0.01, with z along the axis of Vzz. These counts move charge from anions to cations, so they compare only between sites with like neighbours, and to about 0.03 electron. A positive imbalance makes Vzz more positive, but uneven p orbitals, which aren't counted, often outweigh it.", "At Cr1, Cr2 and Cr3, a coarser mesh of k-points may change the gradient by up to a quarter, or by 0.04 × 10²¹ V/m² where it is small.", "Where the asymmetry is near 1, Vzz's sign and axis say little.", "The remaining notes are on the crystal's structure and ground state.", "The crystal's relaxation moved far from the starting structure.", "Another structure of this formula, one from the Materials Project in space group Pm-3m, lies 60 meV per atom below the crystal.", "Against the structure on which the magnetic orders were first compared, the lowest one's relaxation strains the crystal by up to 2.5% and shifts atoms by up to 0.05 Å."]}, "run_times": {"this_property": ["r²SCAN single point with electric field gradients, 2 runs (6 atoms, spin-polarised): 64 s (2,916 k-points) and 2.9 min (5,808 k-points) on 16 vCPUs (AMD EPYC).", "r²SCAN single point (6 atoms, 1,152 k-points, spin-polarised): 76 s on 16 vCPUs (Intel Xeon).", "Together these used 84 vCPU-minutes."]}}